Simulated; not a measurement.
{"formula": "MgGa6Al3", "space_group": "P2_1/m", "property": "orbital make-up of the electronic states", "method": {"name": "r²SCAN, with Löwdin's projections of the states", "program": "our DFT code", "known_error": "In our tests on 61 crystals, our DFT code and VASP agreed within 0.05 eV on a centre and 1 point on a share nine times in ten, but another choice of orbitals often changes a share by 10 to 60% of itself, and typically moves a centre by 0.1 eV, or by 0.3 for an early metal's d and 0.7 for a metal's p."}, "notes": ["Our DFT code projects the states on free atoms' orbitals, made orthogonal by Löwdin's method, and our own script averages over energy, so counts and shares are approximate.", "A shell's centre is the mean energy of the middle 80% of its filled states, over all its element's atoms, and its marks are the means around their 10% and 90% points. Its count includes its share of the bonds, so a formally empty shell has one too.", "Energies are from the Fermi level, and states are counted down to −17 eV. A shell may have gaps between its marks, so its centre is a mean and needn't be a level. Weight in a distant band can pull a mark far out, and the centre too.", "Densities of states are of both spins, and are converged to about 5%, except beside narrow peaks and in dips. Those at the Fermi level are averaged over about 0.1 eV, so beside a steep edge they take in its tail.", "The rest of the states lies in shells that aren't named, such as most elements' outer s, or in no orbital, as between the atoms. Most metals' empty p shells aren't projected on, so their neighbours' counts and shares take in part of that weight."], "structure": {"cell": {"a": 9.37, "b": 4.047, "c": 9.076, "beta": 92.18}, "sites": [["Mg", "2e", 0.1101, 0.25, 0.4448], ["Ga", "2e", 0.0029, 0.25, 0.7608], ["Ga", "2e", 0.2057, 0.25, 0.1442], ["Ga", "2e", 0.3991, 0.25, 0.5576], ["Ga", "2e", 0.5969, 0.25, 0.951], ["Ga", "2e", 0.6846, 0.25, 0.6533], ["Ga", "2e", 0.8026, 0.25, 0.3361], ["Al", "2e", 0.2975, 0.25, 0.8547], ["Al", "2e", 0.5083, 0.25, 0.2456], ["Al", "2e", 0.9002, 0.25, 0.0459]], "relaxed_in": "r²SCAN", "starting_structure": "a calculated one from the Alexandria database"}, "values": {"filled_shells": {"Ga 4s": {"electrons_per_atom": 1.2, "centre_eV": -5.56, "lower_mark_eV": -10.2, "upper_mark_eV": -1.1}, "Ga 4p": {"electrons_per_atom": 2.1, "centre_eV": -4.2, "lower_mark_eV": -9.1, "upper_mark_eV": -0.8}, "Al 3p": {"electrons_per_atom": 1.8, "centre_eV": -4.97, "lower_mark_eV": -9.8, "upper_mark_eV": -0.9}}, "states_at_the_fermi_level_per_eV_per_atom": 0.38, "mean_states_per_eV_per_atom_in_ranges_from_the_fermi_level": {"−1.5 to 0 eV": 0.34, "−0.3 to 0 eV": 0.35, "0 to 0.3 eV": 0.36, "0 to 1.5 eV": 0.37}, "shares_at_the_fermi_level_percent": {"Ga 4p": 44, "Ga 4s": 19, "Al 3p": 18, "the rest": 18}, "states_at_the_fermi_level_per_eV_per_atom_of_its_element": {"Ga 4s": 0.12, "Ga 4p": 0.28, "Al 3p": 0.23}}, "ground_state": {"method": "r²SCAN", "program": "our DFT code", "energy_above_hull_meV_per_atom": 103, "magnetic_order": "none"}, "notes_on_the_results": {"notes": ["Within 1.5 eV of the Fermi level the density of states, per eV and atom and averaged over about 0.1 eV, is highest (0.40) at +0.80 eV. Within 1.5 eV of the Fermi level it is lowest (0.33) at −0.90 eV."]}, "run_times": {"this_property": ["Our DFT code, r²SCAN single point with density of states (20 atoms, 144 k-points, 896-point k-mesh for the density of states): 2.5 min on 16 vCPUs (Intel Xeon)."]}}